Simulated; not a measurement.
{"series": "Loss of hmds from Ge(hmds)Z3 as a radical, in the gas", "what_changes": "the ligand Z, which stays", "about": "These values are gathered from the members' own records, and the series may have further members that aren't given here. A pair of members is compared in the methods that have both. The methods disagree on it if two put it in opposite orders, each by more than any stated margin, and it's otherwise too close to tell if one is within that margin. Signs are counted likewise. A percentage is null where the mean size is within the margin. Agreement between methods doesn't show that they're right.", "quantities": [{"quantity": "the reaction's enthalpy at 298 K, in kJ/mol", "methods_and_checks": ["Single points, in Gaussian bases, on PBE0-D3(BJ) structures, with shared vibrational and spin–orbit terms. CCSD(T) is in a triple-zeta basis, with MP2's correction to quadruple zeta. A member may never have been made. The check that follows covers only the members that are marked as within it. On 36 measured main-group bond enthalpies (nearly all to H, halogens or alkyls, and none of them to Ga or In), ωB97M-V is off by a mean of 10 kJ/mol (3.1%), and passes the marks that were set beforehand."], "members": [{"member": "GeH3(hmds) (Z = H)", "ωB97M-V": 368.3, "PBE0-D3(BJ)": 357.4, "r²SCAN-D4": 339.6, "ωB97M(2)": 379.1, "CCSD(T)": 378.0}, {"member": "GeMe3(hmds) (Z = Me)", "ωB97M-V": 381.8, "PBE0-D3(BJ)": 366.2, "r²SCAN-D4": 348.4, "ωB97M(2)": 390.2, "CCSD(T)": 391.5}, {"member": "GeCl3(hmds) (Z = Cl)", "ωB97M-V": 368.2, "PBE0-D3(BJ)": 354.2, "r²SCAN-D4": 332.5, "ωB97M(2)": 382.7, "CCSD(T)": 383.9}], "agreement": {"margin": 4.0, "all methods": {"on_each_member's_sign": {"agree": 3, "disagree": 0}, "on_each_pair's_order": {"agree": 2, "disagree": 1}}, "PBE0-D3(BJ) against ωB97M-V": {"on_each_member's_sign": {"agree": 3, "disagree": 0}, "on_each_pair's_order": {"agree": 2, "disagree": 0, "too_close_to_tell": 1}, "mean_difference": -13.5, "mean_absolute_difference_as_percent_of_the_mean_size": 3.6, "mean_absolute_difference_in_changes_between_members_as_percent_of_their_mean_size": 34.6}, "r²SCAN-D4 against ωB97M-V": {"on_each_member's_sign": {"agree": 3, "disagree": 0}, "on_each_pair's_order": {"agree": 2, "disagree": 0, "too_close_to_tell": 1}, "mean_difference": -32.6, "mean_absolute_difference_as_percent_of_the_mean_size": 8.7, "mean_absolute_difference_in_changes_between_members_as_percent_of_their_mean_size": 51.5}, "ωB97M(2) against ωB97M-V": {"on_each_member's_sign": {"agree": 3, "disagree": 0}, "on_each_pair's_order": {"agree": 2, "disagree": 0, "too_close_to_tell": 1}, "mean_difference": 11.2, "mean_absolute_difference_as_percent_of_the_mean_size": 3.0, "mean_absolute_difference_in_changes_between_members_as_percent_of_their_mean_size": 44.9}, "CCSD(T) against ωB97M-V": {"on_each_member's_sign": {"agree": 3, "disagree": 0}, "on_each_pair's_order": {"agree": 2, "disagree": 0, "too_close_to_tell": 1}, "mean_difference": 11.7, "mean_absolute_difference_as_percent_of_the_mean_size": 3.1, "mean_absolute_difference_in_changes_between_members_as_percent_of_their_mean_size": 44.1}}}, {"quantity": "the length of the bond that breaks, in Å", "methods_and_checks": ["Relaxed in PBE0-D3(BJ), in the DFT code. On 33 measured gas-phase bond lengths, PBE0-D3(BJ) is off by a mean of 0.009 Å (0.5%), and passes the marks that were set beforehand."], "members": [{"member": "GeH3(hmds) (Z = H)", "PBE0-D3(BJ)": 1.846}, {"member": "GeMe3(hmds) (Z = Me)", "PBE0-D3(BJ)": 1.87}, {"member": "GeCl3(hmds) (Z = Cl)", "PBE0-D3(BJ)": 1.794}]}]}